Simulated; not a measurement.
{"formula": "Sb2Te3", "space_group": "R-3m", "property": "a dopant's or impurity's charge states, levels and formation energy", "of": {"defect": "Sn on Sb's site"}, "series": ["Guests on Sb's site in Sb2Te3 (R-3m)", "Sn on Sb's site in different crystals"], "results": {"r²SCAN+rVV10": {"method": {"name": "r²SCAN+rVV10 supercell at one k-point, searched from several starting structures in PBEsol, corrected for its size, and set against HSE06's band edges, with the energies of the states that are stable or nearly so from a larger supercell of 95 atoms at four k-points", "program": "VASP 6.6.1 for the supercells and the alignment of the band edges, and our DFT code for the host's permittivities, gap in HSE06 and competing phases, with our own scripts for the search, the relaxations and the size correction", "known_error": "As it's run here, 23 levels of single acceptors were 0.20 eV from measured ones on average, or 48% of their mean depth, and mostly too deep. It gave no value for 1 more, which may be the harder ones. For impurities of all sorts it missed our pass mark in Ge, since it lacked over a fifth of the levels and it often mistook the change from one guest to another: 29 levels were 24% of the gap off on average, and mostly too high. The tests of the method as it's run here weren't blind: the calculation, and our rules for which values count, were refined after results on those cases had been seen, though nothing was fitted to them. With earlier builds and no larger supercell, a blind test missed our pass mark on 15 acceptors, whose depths were 0.20 eV from measured ones on average (75% of the mean depth), and mostly too large. Formation energies were checked only for 8 interstitial 3d metals in Si, and were 0.43 eV (16%) from measured ones on average, and mostly too low.", "formation_energies": "They are VASP's, all lowered by 0.01 eV, which is our DFT code's difference from it on single points at a charge of −1, each with its own elements. That is because VASP's PAW files here are lighter."}, "values": {"host_band_gap_in_HSE06_eV": 0.43, "stable_charges": [0, -1], "transition_levels": [{"charges": "0/-1", "rests_on": "a hydrogen-like model with r²SCAN's band mass", "above_valence_band_eV": 0.0, "below_conduction_band_eV": 0.43, "kind": "shallow acceptor"}], "formation_energy_with_fermi_level_at_valence_band_top_eV": {"0": 0.02, "-1": 0.03}, "formation_energy_with_fermi_level_in_mid_gap_eV": -0.19, "growth_for_these_energies": {"favours_the_defect": "most", "chemical_potentials_from_elements_at_0_K_eV": {"Sn": -0.58, "Sb": -0.33}, "in_equilibrium_with": ["elemental Te", "solid Sn₃Te₄ from Alexandria"]}}, "bader_charges": {"method": "Bader's partition of r²SCAN+rVV10's density in our DFT code, on VASP's structures and spins, in units of e. They are usually much smaller than formal charges.", "by_the_cell's_charge": {"−1": {"guest": 0.66, "atom_that_it_replaces": 0.59, "nearest_neighbours": [{"element": "Te", "count": 6, "mean_charge": -0.47, "in_the_perfect_crystal": -0.42}]}}}, "second_code": {"method": "Our DFT code repeated the stable states in r²SCAN+rVV10 as single points on VASP's structures and spins, with its own PAW files and its own energies of the elements. It then searched each for a lower electronic state, with the spin free and the atoms held. The structures, the band edges, any change in a larger supercell and any hydrogen-like estimate are taken from the first calculation, so those aren't checked.", "formation_energy_from_the_elements_in_mid_gap": {"VASP_eV": -0.44, "dft_eV": -0.44, "difference_as_percent": -1.6}, "search_by_charge": {"−1": "It found no state more than 0.05 eV lower."}}}, "HSE06": {"method": {"name": "HSE06 supercell at one k-point, with the atoms relaxed from where r²SCAN+rVV10 left them after a search in PBEsol, and corrected for its size, with r²SCAN+rVV10's changes of energy in a larger supercell of 95 atoms at four k-points", "program": "Our DFT code, after the semilocal runs in VASP 6.6.1, with our own scripts for the search, the relaxations and the size correction", "known_error": "As it's run here, 22 levels of single acceptors were 0.12 eV from measured ones on average, or 29% of their mean depth. It gave no value for 2 more, which may be the harder ones. For impurities of all sorts it missed our pass mark in Ge, since it lacked over a fifth of the levels and it often mistook the change from one guest to another: 30 levels were 24% of the gap off on average, and mostly too high. The tests of the method as it's run here weren't blind: the calculation, and our rules for which values count, were refined after results on those cases had been seen, though nothing was fitted to them."}, "values": {"host_band_gap_eV": 0.47, "stable_charges": [0, -1], "transition_levels": [{"charges": "0/-1", "rests_on": "a hydrogen-like model with r²SCAN's band mass", "above_valence_band_eV": 0.0, "below_conduction_band_eV": 0.47, "kind": "shallow acceptor"}]}}, "DD-RSH-CAM": {"method": {"name": "DD-RSH-CAM supercell at one k-point, with the atoms relaxed from where r²SCAN+rVV10 left them after a search in PBEsol, and corrected for its size, with r²SCAN+rVV10's changes of energy in a larger supercell of 95 atoms at four k-points", "program": "Our DFT code, after the semilocal runs in VASP 6.6.1, with our own scripts for the search, the relaxations and the size correction", "known_error": "As it's run here, 20 levels of single acceptors were 0.53 eV from measured ones on average, or 122% of their mean depth, and mostly too deep. We count that as a miss. It gave no value for 4 more, which may be the harder ones. For impurities of all sorts it missed our pass mark in Ge, since it lacked over a fifth of the levels and it often mistook the change from one guest to another: 30 levels were 23% of the gap off on average, and mostly too high. The tests of the method as it's run here weren't blind: the calculation, and our rules for which values count, were refined after results on those cases had been seen, though nothing was fitted to them."}, "values": {"host_band_gap_eV": 0.28, "stable_charges": [0, -1], "transition_levels": [{"charges": "0/-1", "rests_on": "a hydrogen-like model with r²SCAN's band mass", "above_valence_band_eV": 0.0, "below_conduction_band_eV": 0.28, "kind": "shallow acceptor"}]}}}, "agreement": "The functionals r²SCAN+rVV10, HSE06 and DD-RSH-CAM agree that this defect can turn negative (an acceptor level), and that it is stable at a charge of 0 and −1. A level counts here however deep it is, and needn't dope the crystal. The one level that can be compared is (0/−1): r²SCAN+rVV10, HSE06 and DD-RSH-CAM make it shallow by the same hydrogen-like model, and differ by under 1% of the gap. These results aren't independent: the hybrids start from r²SCAN+rVV10's structures and spins, or from each other's, and try no other charge, and r²SCAN+rVV10 takes HSE06's band edges.", "formation_energy_from_the_elements_in_mid_gap": {"about": "The guest comes from its element at 0 K, and any atom that it replaces returns to its own, so no compound limits their chemical potentials. The Fermi level is in the middle of HSE06's gap, and each method has its own lowest charge there. The elements have r²SCAN's structures and magnetic orders in each method, but for weak moments and moves worth under 0.05 eV, and any change that r²SCAN found in a larger supercell is added in each. Unless it's noted otherwise, the r²SCAN and rev-vdW-DF2 values are VASP's, shifted by our DFT code's difference from it on single points in r²SCAN. The HSE06 value comes from the same code and supercells as its levels, with no dispersion forces. The rev-vdW-DF2 value comes from single points in VASP on r²SCAN's structures and spins, at each charge within 0.5 eV of the lowest in r²SCAN. HSE06's and rev-vdW-DF2's formation energies haven't been checked against measurements.", "r²SCAN+rVV10": {"program": "VASP, shifted towards our DFT code", "charge": -1, "energy_eV": -0.44}, "HSE06": {"program": "our DFT code", "charge": -1, "energy_eV": -0.45, "by_charge_with_fermi_level_at_valence_band_top_eV": {"−1": -0.21}}, "rev-vdW-DF2": {"program": "VASP, shifted towards our DFT code", "charge": -1, "energy_eV": -0.48}, "agreement": {"on_the_sign": "they agree", "spread_eV": 0.04, "spread_as_percent_of_the_mean_size": 9}}, "explaining_quantities": {"about": "These are for the first supercell, and the charges that came out stable, except those whose energy is only an estimate. Each functional relaxes from the last one's structure, and stops once it's predicted to gain under 8 meV more (16 in r²SCAN, after its first step), so distances may be a few hundredths of an Å off its own minimum, or still the last one's. One k-point can split bonds that should be equal, by as much as 6% for a soft centre in a narrow gap, and so a splitting of that size doesn't show a real distortion. A guest's move off its site may be false too. Orbitals are Kohn–Sham ones at the supercell's one k-point, which misses the band edges, and count from that functional's own valence-band top with no correction for the cell's charge, so they aren't transition levels. The nearest atoms needn't all be bonded.", "host_band_edges_on_r²SCAN+rVV10's_structure_with_the_mean_potentials_aligned": {"r²SCAN+rVV10": {"valence_band_top_eV": 0.0, "conduction_band_bottom_eV": 0.26}, "HSE06": {"valence_band_top_eV": -0.16, "conduction_band_bottom_eV": 0.27}}, "host_static_permittivity_in_r²SCAN_principal_values": [32.1, 232.4, 232.4], "r²SCAN+rVV10": {"moments_and_shares": "within VASP's atomic spheres", "nearest_atoms_of_the_replaced_atom_Å": {"Te": [2.98, 3.01, 3.02, 3.16, 3.17, 3.17]}, "by_charge": {"-1": {"no_atom_moved_in_this_functional": true, "nearest_atoms_Å": {"Te": [3.04, 3.06, 3.06, 3.19, 3.19, 3.21]}, "guest_off_its_site_Å": 0.03, "largest_move_of_a_host_atom_Å": 0.07, "the_cell's_moment_μB": 0, "highest_filled_orbital": {"eV": -0.24, "percent_on_the_guest": 6}, "lowest_empty_orbital": {"eV": 0.39, "percent_on_the_guest": 2}}}}, "HSE06": {"moments_and_shares": "Hirshfeld's and Voronoi's, in our DFT code", "nearest_atoms_of_the_replaced_atom_Å": {"Te": [2.97, 3.0, 3.0, 3.15, 3.16, 3.16]}, "by_charge": {"-1": {"nearest_atoms_Å": {"Te": [3.05, 3.07, 3.07, 3.2, 3.2, 3.22]}, "guest_off_its_site_Å": 0.04, "largest_move_of_a_host_atom_Å": 0.1, "the_cell's_moment_μB": 0, "highest_filled_orbital": {"eV": -0.22, "percent_on_the_guest": 4}, "lowest_empty_orbital": {"eV": 0.65, "percent_on_the_guest": 2}}}}, "DD-RSH-CAM": {"moments_and_shares": "Hirshfeld's and Voronoi's, in our DFT code", "nearest_atoms_of_the_replaced_atom_Å": {"Te": [2.97, 3.0, 3.01, 3.16, 3.17, 3.17]}, "by_charge": {"-1": {"nearest_atoms_Å": {"Te": [3.06, 3.07, 3.08, 3.2, 3.2, 3.22]}, "guest_off_its_site_Å": 0.03, "largest_move_of_a_host_atom_Å": 0.1, "the_cell's_moment_μB": 0, "highest_filled_orbital": {"eV": -0.24, "percent_on_the_guest": 4}, "lowest_empty_orbital": {"eV": 0.48, "percent_on_the_guest": 2}}}}}, "structure": {"host": {"relaxed_in": "r²SCAN+rVV10", "relaxed_by": "our DFT code", "cell": {"a": 4.286, "c": 30.922}, "sites": [["Sb", "6c", 0, 0, 0.3973], ["Te", "3a", 0, 0, 0], ["Te", "6c", 0, 0, 0.2145]], "starting_structure": "a measured one from the Crystallography Open Database"}, "defect_in_r²SCAN+rVV10": {"supercell_vectors_Å": [[10.716, -3.712, 0.0], [-4.286, 2.475, -10.307], [0.0, 14.849, 0.0]], "the_16_nearest_atoms_from_the_guest_by_charge_Å": {"-1": [["Te", 2.17, -1.25, 1.72], ["Te", -2.21, -1.24, 1.71], ["Te", -0.03, 2.54, 1.71], ["Te", 2.14, 1.22, -2.02], ["Te", -0.01, -2.48, -2.01], ["Te", -2.16, 1.23, -2.02], ["Sb", 2.12, 3.68, -0.02], ["Sb", -2.13, 3.69, -0.01], ["Sb", 4.27, -0.03, 0.0], ["Sb", 2.14, -3.7, 0.0], ["Sb", -2.16, -3.69, 0.0], ["Sb", -4.28, -0.03, -0.01], ["Sb", -2.15, -1.25, -3.96], ["Sb", 0.0, 2.47, -3.98], ["Sb", 2.14, -1.24, -3.97], ["Te", 4.25, 2.48, 1.67]]}}}, "notes": {"on all the methods": ["Charges from +1 to −1 were calculated, in a supercell of 50 atoms whose images lie 11.3 Å apart. There, at one mean-value k-point, away from Γ, VASP relaxed 19 defect structures with PBEsol, and then, with r²SCAN+rVV10, the best at each charge that the defect held. A relaxation stops, often at its first step in the second functional, once it is predicted to gain under 4 meV more in the first or 8 meV in the second (16 after its first step), and that gain is counted. One that runs out of steps may have up to 50 meV left. The size correction (after Kumagai and Oba) uses a static permittivity of 32 to over 200 by axis. Across a direct gap of only 0.29 eV that permittivity may be too large, and so the correction too small. It may also be unconverged. Of the structures in PBEsol, 4 began from random distortions, at a charge of −1. Where PBEsol left other forms near the best there, the lowest few were relaxed in r²SCAN+rVV10 too. That stage found no clearly lower state that is counted.", "Only the nearest neighbours are listed, so longer bonds may be left out.", "Every value leaves out spin–orbit coupling, which in r²SCAN+rVV10 narrows the host's gap by 0.16 eV (59%).", "The host was relaxed with its symmetry kept. On a coarser k-mesh that both codes took, VASP's gap with the supercell's PAW files differs from our DFT code's in HSE06 by −0.080 eV (−18.4%), and in DD-RSH-CAM by −0.078 eV (−27.9%). The conduction-band bottom is set by our DFT code's gap, so depths below it from VASP's cells would change by as much against VASP's own.", "DD-RSH-CAM's share of exact exchange comes from the electronic permittivity in r²SCAN, and wasn't made self-consistent. Fitted to the screening in the random-phase approximation on r²SCAN's bands, its inverse range is 1.18 Å⁻¹.", "Spin–orbit coupling closes the host's gap in r²SCAN, or nearly does, and may invert its bands, so that gap's change may understate how far the edges move.", "The search can still miss a lower structure. In 91 settled defects of a random sample, twelve further random starting structures at each charge that they held lowered the least energy at some Fermi level by over 0.1 eV in 11, in r²SCAN's first supercell. The median of those falls was 0.4 eV (17% of the gap), and the largest 1.9 eV. Counting unstable charges too, 27 of 424 states fell by over 0.1 eV. This record's values include no such further random structures.", "To scale any error here, 0.1 eV is 23% of this crystal's gap in HSE06. The tests and other runs of ours that the methods' notes cite mostly used earlier builds of the programs."], "on r²SCAN+rVV10": ["Aligned by the mean electrostatic potential, HSE06's valence-band top lies 0.16 eV below r²SCAN+rVV10's, and its conduction-band bottom 0.02 eV above r²SCAN+rVV10's, whose gap is 0.26 eV with the supercell's settings. Unless it is said below, a deep level stays put while those edges move, so its depth changes by that edge's shift.", "With r²SCAN+rVV10, VASP also relaxed the states that are stable or nearly so in a larger supercell, of 95 atoms whose images lie 14.9 Å apart, and corrected them likewise. That changed their energies by +0.04 eV at −1. In that cell they and the perfect crystal were last relaxed with four k-points in place of one, which by itself changed their energies by up to 0.01 eV. The results include those changes, while the structures are the first cell's. Any other charge takes the change of the nearest one that was repeated. Counting from the valence-band top, the first cell alone gave (0/−1) shallow, under 0.01 eV from the valence-band top by a hydrogen-like model.", "The level (0/−1) is shallow: no deeper state of its hole was found by a search that began in PBEsol, and a hydrogen-like model with a calculated band mass of 0.13 free-electron masses binds it by under 0.01 eV.", "At a charge of −1, it has 6 Te at 3.04 to 3.21 Å, where Sb had 6 Te at 3.00 to 3.17 Å.", "With the Fermi level less than 0.41 eV below the conduction-band bottom its energy is below zero, so it would form until it had pushed the Fermi level back.", "The chemical potentials rest on energies at 0 K in r²SCAN+rVV10, by our DFT code, of the elements, the host and any competing phases, each relaxed within its symmetry and searched for lower magnetic states in small cells. Those phases were picked from lists of known and predicted crystals by earlier calculations and learned potentials' estimates, so one may have been missed. Unmeasured cells that seem to be only the host with a little of the guest weren't counted.", "The potentials depend on a compound of which our lists have no measured structure. If it isn't really so stable, the defect would usually cost less."], "on HSE06": ["Our DFT code then relaxed the perfect cell and two of the defect's structures in HSE06, on the same lattice but without dispersion forces. The perfect cell's atoms moved by up to 0.03 Å, which gained 0.04 eV, and the defect's structures were given the same moves beforehand. The valence-band top and the gap of 0.47 eV are HSE06's by our DFT code for the crystal's own cell, whose atoms were relaxed likewise, but on a k-mesh and with its symmetry kept. That widened the gap by 0.04 eV.", "At each structure's end our DFT code searched for a lower electronic state, with the net spin free. The atoms were held in that search, so it can miss a state that is lower only once they have moved. For the states that count it found none more than 0.03 eV lower.", "With r²SCAN+rVV10, VASP also relaxed the states that are stable or nearly so in a larger supercell, of 95 atoms whose images lie 14.9 Å apart, and corrected them likewise. That changed their energies by +0.04 eV at −1. In that cell they and the perfect crystal were last relaxed with four k-points in place of one, which by itself changed their energies by up to 0.01 eV. HSE06 wasn't run in that cell, and its energies at those charges are given the same changes. Any other charge takes the change of the nearest one that was repeated.", "As the Fermi level rises through the gap, the defect's charge goes from 0 to −1. (0/−1) is shallow: no deeper state of its hole was found, and a hydrogen-like model with a calculated band mass of 0.13 free-electron masses binds it by under 0.01 eV. No positive state was found to be stable in the gap.", "Counting from the valence-band top, the study from r²SCAN+rVV10's energies, in HSE06's gap of 0.43 eV on r²SCAN's structure, has (0/−1) shallow, under 0.01 eV from the valence-band top by a hydrogen-like model.", "At a charge of −1, it has 6 Te at 3.05 to 3.22 Å, where Sb had 6 Te at 2.99 to 3.16 Å.", "The defect's own relaxation in HSE06 gained 0.00 eV at 0 and 0.01 eV at −1.", "A shallow level's depth isn't the hybrid's own, since the model takes the mass and permittivity that the study in r²SCAN used."], "on DD-RSH-CAM": ["Our DFT code then relaxed the perfect cell and two of the defect's structures in DD-RSH-CAM, on the same lattice but without dispersion forces. The perfect cell's atoms moved by up to 0.01 Å, which gained 0.00 eV, and the defect's structures were given the same moves beforehand. The valence-band top and the gap of 0.28 eV are DD-RSH-CAM's by our DFT code for the crystal's own cell, whose atoms were relaxed likewise, but on a k-mesh and with its symmetry kept. That hardly changed the gap. DD-RSH-CAM's share of exact exchange falls from 100% at short range to 3% at long range, which is the inverse of the crystal's electronic permittivity, and is half way between at 0.4 Å.", "At each structure's end our DFT code searched for a lower electronic state, with the net spin free. The atoms were held in that search, so it can miss a state that is lower only once they have moved. For the states that count it found none more than 0.03 eV lower.", "With r²SCAN+rVV10, VASP also relaxed the states that are stable or nearly so in a larger supercell, of 95 atoms whose images lie 14.9 Å apart, and corrected them likewise. That changed their energies by +0.04 eV at −1. In that cell they and the perfect crystal were last relaxed with four k-points in place of one, which by itself changed their energies by up to 0.01 eV. DD-RSH-CAM wasn't run in that cell, and its energies at those charges are given the same changes. Any other charge takes the change of the nearest one that was repeated.", "As the Fermi level rises through the gap, the defect's charge goes from 0 to −1. (0/−1) is shallow: no deeper state of its hole was found, and a hydrogen-like model with a calculated band mass of 0.13 free-electron masses binds it by under 0.01 eV. No positive state was found to be stable in the gap.", "Counting from the valence-band top, the study from r²SCAN+rVV10's energies, in HSE06's gap of 0.4 eV, has (0/−1) shallow, under 0.01 eV from the valence-band top by a hydrogen-like model.", "At a charge of −1, it has 6 Te at 3.06 to 3.22 Å, where Sb had 6 Te at 2.99 to 3.17 Å.", "In DD-RSH-CAM some of the charge is in a band at a charge of 0, so that state is left out.", "The defect's own relaxation in DD-RSH-CAM gained 0.01 eV at −1.", "These further numbers aren't settled. A state at a charge of 0 isn't counted, since some of the charge is in a band. If it is counted, then by DD-RSH-CAM's own states, at 0 and −1, (0/−1) lies 0.16 eV inside the valence band. The energy of so spread a hole depends on the cell. At its one k-point, the perfect crystal's highest filled level lies 0.30 eV below the valence-band top, and the hole gains up to 0.05 eV by exchange with itself.", "A shallow level's depth isn't the hybrid's own, since the model takes the mass and permittivity that the study in r²SCAN used."]}, "run_times": ["HSE06 single point, with a search for lower states, in our DFT code (50 atoms): 193 s on 8 vCPUs (AMD EPYC).", "HSE06 relaxation, with a search for lower states, in our DFT code, 3 runs (50 atoms): 161 to 1,247 s each on 8 vCPUs (AMD EPYC, Intel Xeon).", "HSE06 band edges of the host in our DFT code (5 atoms): 8 s on 16 vCPUs (AMD EPYC).", "HSE06 relaxation of the host's own cell in our DFT code (5 atoms): 22 s on 8 vCPUs (Intel Xeon).", "HSE06 band edges of the host in our DFT code (5 atoms): 18 s on 8 vCPUs (Intel Xeon).", "DD-RSH-CAM single point, with a search for lower states, in our DFT code (50 atoms): 222 s on 8 vCPUs (AMD EPYC).", "DD-RSH-CAM relaxation, with a search for lower states, in our DFT code, 3 runs (50 atoms): 157 to 796 s each on 8 vCPUs (AMD EPYC, Intel Xeon).", "DD-RSH-CAM band edges of the host in our DFT code (5 atoms): 7 s on 16 vCPUs (AMD EPYC).", "DD-RSH-CAM relaxation of the host's own cell in our DFT code (5 atoms): 43 s on 8 vCPUs (Intel Xeon).", "DD-RSH-CAM band edges of the host in our DFT code (5 atoms): 16 s on 8 vCPUs (AMD EPYC).", "HSE06 single point of a reference in our DFT code, 2 runs (2 atoms): 12 to 18 s each on 8 vCPUs (AMD EPYC).", "r²SCAN+rVV10 single point, with a search for lower states, in our DFT code, 2 runs (50 atoms): 55 to 56 s each on 8 vCPUs (AMD EPYC, Intel Xeon).", "r²SCAN+rVV10 single point of a reference in our DFT code, 2 runs (2 atoms): 5 to 8 s each on 8 vCPUs (AMD EPYC, Intel Xeon)."]}